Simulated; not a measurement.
{"formula": "Sc3ZnN", "space_group": "R-3c", "property": "Bader charges", "method": {"name": "r²SCAN, with Bader's analysis of the density", "program": "our DFT code", "known_error": "In our tests on over 100 crystals, our DFT code's and VASP's mean charges of an element differed by 0.01 e in the median, and by about 0.3 e at most, in perchlorates, where our DFT code's match a calculation with all the electrons."}, "notes": ["A Bader charge is not an oxidation state: in a salt it's usually smaller, and in an alloy it also counts how the atoms share the space.", "Our own script averages the atoms' charges, and gives any maximum of the density on a bond between two like atoms of a non-metal or metalloid to those atoms.", "Electrons between the atoms, as in an electride, count as an atom's unless the density has a maximum there."], "caution": "The crystal's structure or ground state is in some doubt; see the notes after the results.", "values": {"mean_charges_e": {"Sc": 1.49, "Zn": -2.42, "N": -2.05}, "mean_basin_volumes_Å3": {"Sc": 12.0, "Zn": 33.3, "N": 14.5}}, "structure": {"cell": {"a": 6.18, "c": 15.177}, "sites": [["Sc", "18e", 0.4534, 0, 0.25], ["Zn", "6a", 0, 0, 0.25], ["N", "6b", 0, 0, 0]], "relaxed_in": "r²SCAN", "starting_structure": "a calculated one from the Open Quantum Materials Database"}, "ground_state": {"method": "r²SCAN", "program": "our DFT code", "energy_above_hull_meV_per_atom": 0, "magnetic_order": "none"}, "notes_on_the_results": {"notes": ["The remaining notes are on the crystal's structure and ground state.", "The ground state's bands, in r²SCAN, touch or overlap only slightly, and that functional can close a real gap."]}, "run_times": {"this_property": ["Our DFT code, r²SCAN single point with Bader charges (10 atoms, 8×8×8 k-mesh): 22 s on 4 vCPUs (AMD EPYC)."]}}